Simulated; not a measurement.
{"formula": "CeMg3", "space_group": "Fm-3m", "property": "magnetic ground state among collinear orders", "method": {"name": "r²SCAN", "program": "dft", "known_error": "On compounds of Ce, Yb and the actinides in our tests, it told rightly whether a magnet has a net moment or is an antiferromagnet in 29 of 41, and gave moments to 30 of 43 that have no magnetic order."}, "notes": ["The moments are spins alone, and a site's is that within a sphere whose radius is about 0.4 of its atom's shortest bond.", "r²SCAN leaves the 4f electron of trivalent Ce at the Fermi level, which can make an insulator a metal. A partly filled 4f shell has several states in r²SCAN, and a calculation can end in one that is up to 0.1 eV per atom above the lowest.", "r²SCAN can give a metal moments that are too large, or that the real one lacks, and can choose the wrong order.", "The moment on Ce is the spin alone, without the orbital moment, which opposes the spin and is usually larger."], "caution": "Some of these results are doubtful; see the notes after them.", "values": {"magnetic_order": "antiferromagnetic", "kind_of_order_is_decided_in_this_method": false, "net_moment_μB_per_formula_unit": 0.0, "site_moments_μB": {"Ce": [1.13, -1.13]}, "list_of_orders_from_another_structure_or_filling": [{"order": "the ground state's order (spins opposed in 2/3 of the Ce–Ce pairs at 5.23 Å and none at 7.39 Å)", "energy_meV_per_magnetic_atom": -143}, {"order": "spins opposed in 2/3 of the Ce–Ce pairs at 5.23 Å and 1/3 at 7.39 Å", "energy_meV_per_magnetic_atom": -30}, {"order": "spins opposed in half of the Ce–Ce pairs at 5.23 Å and all at 7.39 Å", "energy_meV_per_magnetic_atom": -23}, {"order": "parallel spins", "energy_meV_per_magnetic_atom": 0}]}, "structure": {"cell": {"a": 7.428}, "sites": [["Ce", "4a", 0, 0, 0], ["Mg", "4b", 0.5, 0.5, 0.5], ["Mg", "8c", 0.25, 0.25, 0.25]], "relaxed_in": "r²SCAN", "starting_structure": "a measured one from the Crystallography Open Database"}, "measured": ["The measured magnetic order is antiferromagnetic, in a type-I pattern on the face-centred cubic lattice, at 2 K, by neutron diffraction (Galera et al., Journal of Physics F: Metal Physics, 1982).", "The measured ordered moment of its Ce atoms is 0.59 μB, with a Néel temperature of 4 K, at 2 K, by neutron diffraction (Galera et al., Journal of Physics F: Metal Physics, 1982). In Ce the orbital moment opposes the spin and is often the larger, so the measured moment can't be compared with a calculated spin, and any nearness of the two is chance.", "A real order can be non-collinear, or repeat over a longer distance than any of the few arrangements that are calculated.", "An ordered moment that is measured by neutrons includes the orbital part, and in an antiferromagnet is lowered by zero-point fluctuations of the spins, while a calculated one is the spin within a sphere."], "ground_state": {"method": "r²SCAN", "program": "dft", "energy_above_hull_meV_per_atom": 0}, "notes_on_the_results": {"notes": ["By their coarse meshes of k-points, the list's energies can be several meV off.", "The runs in the list of orders had another structure, spin state or filling of the orbitals than the ground state, so their energies don't measure the coupling of its spins.", "Learned potentials relaxed some other structures of this formula and put them higher, and DFT didn't calculate them, so one may still be lower.", "The magnetic order is undecided, since the states that were compared may fill their orbitals differently. The values are for the one that ends lowest. Spins are opposed in 2/3 of the Ce–Ce pairs at 5.25 Å and in none at 7.43 Å. The spins form alternating (100) layers, 3.7 Å apart.", "This is the lowest state found from five collinear starts. The list's distances and energies, per Ce, are from rougher runs with fewer k-points, on the structure to which parallel spins first relaxed. With the two compared states relaxed and with the full k-points, this state lies 112 meV per Ce below parallel spins. The list leaves out the state without moments, which lies at +205.", "In our runs on such 4f spins, the parallel order and the best opposed one mostly lie within a few meV, so a difference this large probably comes from another filling of the 4f orbitals. So the order is in doubt.", "Parallel spins gain 38 meV per Ce by a distortion that changes the crystal's symmetry, to which an opposed order led, and the comparison allows for that. Much of that gain may come from another filling of the f orbitals, and not from the atoms' moves."]}}